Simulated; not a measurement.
{"property": "how strain changes a point defect's energies", "host": "rock-salt TaC", "formula": "TaC", "defect": "Cd on a site of Ta", "symbol": "Cd_Ta", "method": "Plane-wave PAW DFT, in a supercell of 128 sites with 6×6×6 k-points, Methfessel–Paxton smearing of 0.2 eV and the defect's own symmetry, at 0 K and without vibrations, dispersion or spin–orbit coupling. It started on that site and was rattled and relaxed, and no other site was searched. PBEsol relaxed the atoms to 0.005 eV/Å without strain, and to 0.01 at each strain of the series. r²SCAN and RPBE each moved the atoms again, without strain. Each method has its own lattice and elastic constants, and its cutoff's middle is 390 eV in PBEsol, 450 eV in r²SCAN and 390 eV in RPBE. Each relaxed cell was searched for lower electronic states of that symmetry. A strained one starts from the unstrained structure and magnetic order, so another form may come lower under strain. Dipoles come from the stress less the perfect supercell's, averaged over the defect's own symmetry.", "known_error": "On about 4×4×4 k-points the main method (PBEsol, or RPBE in Fe, Co and Ni) missed 63 measured volumes of solutes and vacancies in elemental metals by just over 25% of their mean size on average, with every clear sign right, which narrowly fails a mark that was set beforehand. It was worst in iron and for both vacancies that were checked, whose contractions came out about twice the measured ones. No compound was checked. The series' departures from straight lines depend on the k-mesh, and are unsure.", "definitions": "Strain and stress are positive in tension. The conventional cell's a lies along x and its b in the plane of x and y, and tensors are listed as xx, yy, zz, yz, xz and xy. The elastic dipole is minus the formation energy's slope in the strain, with the atoms' chemical potentials fixed. The relaxation volume is that energy's slope in the pressure, where 1 Å³ is 6.24 meV/GPa. It's the crystal's change of volume at a fixed number of sites. An atom's listed neighbours are only its nearest, and may leave out bonds that are over about a tenth longer. Under biaxial strain the crystal is a film on the named plane with a free face, and under uniaxial stress a bar along the named direction with free sides, both by linear elasticity.", "notes": [], "host_crystal": {"space_group": "Fm-3m", "a_b_c_Å": {"PBEsol": [4.439, 4.439, 4.439], "r²SCAN": [4.462, 4.462, 4.462], "RPBE": [4.495, 4.495, 4.495]}, "volume_per_atom_Å3": {"PBEsol": 10.93, "r²SCAN": 11.1, "RPBE": 11.36}, "bulk_modulus_GPa": {"PBEsol": 341, "r²SCAN": 336, "RPBE": 310}, "elastic_constants_in_PBEsol_GPa": {"C11": 774, "C12": 125, "C44": 185}}, "structure_in_PBEsol": {"point_group_within_0.04_Å": "m-3m", "in_words": "One Cd has 6 C at 2.31 Å, and lies on a site of Ta, which in the perfect crystal has 6 neighbours at a mean 2.22 Å.", "nearest_atoms_Å": ["Cd 0.00 0.00 0.00", "C 2.31 0.00 0.00", "C 0.00 0.00 -2.31", "C 0.00 0.00 2.31", "C 0.00 -2.31 0.00", "C 0.00 2.31 0.00", "C -2.31 0.00 0.00"]}, "Bader_charges_and_volumes_in_PBEsol": "Cd +0.88 e and 12.0 Å³; the perfect host's C -1.86 e and 10.9 Å³; the perfect host's Ta +1.86 e and 10.9 Å³", "elastic_dipole_eV": {"PBEsol": [8.9, 8.9, 8.9, 0.0, 0.0, 0.0], "r²SCAN": [9.4, 9.4, 9.4, 0.0, 0.0, 0.0], "RPBE": [9.2, 9.2, 9.2, 0.0, 0.0, 0.0]}, "relaxation_volume_Å3": {"PBEsol": 4.2, "r²SCAN": 4.5, "RPBE": 4.8}, "slopes_of_the_formation_energy": {"meV_per_%_of_biaxial_strain": {"(0 0 1)": {"PBEsol": -149, "r²SCAN": -155, "RPBE": -152}}, "meV_per_%_of_strain_under_uniaxial_stress": {"[1 0 0]": {"PBEsol": -64, "r²SCAN": -66, "RPBE": -65}}}, "agreement_of_the_methods": "Each of the defect's volumes and slopes has 3 methods. Of the 3 that aren't close to zero, they agree on every sign, and their range is a median 4% of the largest size.", "series_in_PBEsol": {"hydrostatic_pressure": {"volume_change_%": [-1.5, 0.0, 1.5], "pressure_GPa": [5.29, 0.0, -4.95], "defect": {"change_in_formation_energy_meV": [133, 0, -134], "mean_distance_from_Cd_to_its_6_nearest_C_Å": [2.298, 2.312, 2.326]}}, "biaxial_strain_on_(0 0 1)": {"strain_%": [-2.0, -1.0, 0.0, 1.0, 2.0], "stress_GPa": [-19.39, -9.12, 0.0, 8.07, 15.18], "volume_change_per_unit_strain": 1.68, "defect": {"change_in_formation_energy_meV": [267, 142, 0, -155, -319], "mean_distance_from_Cd_to_its_6_nearest_C_Å": [2.282, 2.297, 2.312, 2.328, 2.344]}}, "uniaxial_stress_along_[1 0 0]": {"strain_%": [-1.0, 0.0, 1.0], "stress_GPa": [-7.78, 0.0, 7.0], "volume_change_per_unit_strain": 0.72, "defect": {"change_in_formation_energy_meV": [60, 0, -69], "mean_distance_from_Cd_to_its_6_nearest_C_Å": [2.305, 2.312, 2.319]}}}, "run_times": ["PBEsol relaxation, in the DFT code (128 atoms): 43 s on 32 vCPUs (AMD EPYC).", "PBEsol relaxation and search for lower states of the perfect supercell, in the DFT code (128 atoms): 142 s on 32 vCPUs (Intel Xeon).", "PBEsol relaxation and search for lower states, in the DFT code (128 atoms): 1,054 s on 32 vCPUs (Intel Xeon).", "PBEsol relaxations and searches for lower states under strain of the perfect supercell, in the DFT code, 3 runs (128 atoms): 517 to 1,836 s each on 32 vCPUs (AMD EPYC, Intel Xeon).", "PBEsol relaxations and searches for lower states under strain, in the DFT code, 3 runs (128 atoms): 1,328 to 1,988 s each on 32 vCPUs (AMD EPYC).", "r²SCAN relaxation and search for lower states of the perfect supercell, in the DFT code (128 atoms): 193 s on 32 vCPUs (AMD EPYC).", "r²SCAN relaxation and search for lower states, in the DFT code (128 atoms): 1,046 s on 32 vCPUs (Intel Xeon).", "RPBE relaxation and search for lower states of the perfect supercell, in the DFT code (128 atoms): 167 s on 32 vCPUs (Intel Xeon).", "RPBE relaxation and search for lower states, in the DFT code (128 atoms): 628 s on 32 vCPUs (Intel Xeon)."]}